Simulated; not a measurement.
{"formula": "Tl2TaBr2Cl4", "space_group": "C2/m", "property": "magnetic ground state among collinear orders", "method": {"name": "r²SCAN+rVV10", "program": "dft", "known_error": "On insulators without a U in our tests, it told rightly whether a magnet has a net moment or is an antiferromagnet in 124 of 135, missed measured ordered moments by 0.4 μB on average, and gave an order to 9 of 22 that really have none. Its competing phases and elements may have used any of our builds. Put on one zero, their energies agreed within 0.13 meV per atom in nine of ten, but about one magnetic run in fifty ended in another state."}, "notes": ["The moments are spins alone, and a site's is that within a sphere whose radius is about 0.4 of its atom's shortest bond. That holds only a third to three quarters of a 4d or 5d ion's spin.", "The values with spin–orbit coupling rest on a further run, with no atom moved and the spins started along c. All the others leave it out.", "Without a U, the gap in r²SCAN+rVV10 of a compound with moments on an open d shell can be several times too narrow.", "The magnetic orders were compared without spin–orbit coupling, which is strong on Ta, and can change which is lowest."], "caution": "Some of these results are doubtful; see the notes after them.", "structure": {"cell": {"a": 12.605, "b": 6.894, "c": 6.967, "beta": 124.12}, "sites": [["Tl", "4i", 0.2459, 0, 0.7605], ["Ta", "2a", 0, 0, 0], ["Br", "4i", 0.2475, 0, 0.2747], ["Cl", "8j", 0.0116, 0.2425, 0.7666]], "relaxed_in": "r²SCAN+rVV10", "starting_structure": "a calculated one from the Alexandria database"}, "values": {"magnetic_order": "antiferromagnetic", "kind_of_order_is_decided_in_this_method": true, "net_moment_μB_per_formula_unit": 0.0, "site_moments_μB": {"Ta": [0.53, -0.53]}, "with_spin_orbit": {"sizes_of_spin_moments_μB": {"Ta": 0.51}}, "without_it_on_the_same_k_points": {"sizes_of_spin_moments_μB": {"Ta": 0.53}}, "list_of_orders": [{"order": "the ground state's order (spins opposed in none of the Ta–Ta pairs at 6.89 Å, none at 6.97 Å and all at 7.13 Å)", "energy_meV_per_magnetic_atom": -6.0}, {"order": "spins opposed in none of the Ta–Ta pairs at 6.89 Å, all at 6.97 Å and all at 7.13 Å", "energy_meV_per_magnetic_atom": -3.2}, {"order": "spins opposed in all of the Ta–Ta pairs at 6.89 Å, all at 6.97 Å and half at 7.13 Å", "energy_meV_per_magnetic_atom": -3.0}, {"order": "spins opposed in all of the Ta–Ta pairs at 6.89 Å, none at 6.97 Å and half at 7.13 Å", "energy_meV_per_magnetic_atom": -2.7}, {"order": "parallel spins", "energy_meV_per_magnetic_atom": 0}]}, "ground_state": {"method": "r²SCAN+rVV10", "program": "dft", "energy_above_hull_meV_per_atom": 24}, "notes_on_the_results": {"notes": ["By their coarse meshes of k-points, the list's energies can be several meV off.", "Spins are parallel out to 6.97 Å, and opposed in all of the Ta–Ta pairs at 7.13 Å and in all at 7.18 Å. The spins form alternating (100) layers, 5.2 Å apart. With its spins parallel, the net moment is 1.00 μB per formula unit, which counts the spin outside the spheres too.", "This is the lowest state found from seven collinear starts. The list's distances and energies, per Ta, are from rougher runs with fewer k-points, on the structure relaxed from parallel spins. With the full k-points, and relaxed only where that promised a gain, this state lies 6.3 meV per Ta below parallel spins. Relaxing this order promised next to no gain, so its structure is the one to which the parallel start relaxed. The list leaves out further states, from −2.7 up."]}}